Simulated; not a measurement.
{"formula": "ScPt3", "space_group": "Pm-3m", "property": "relaxed structure and ground state", "method": {"name": "vdW-DF2", "program": "VASP 6.6.1", "in_general": "The crystal is relaxed with density functional theory in VASP, a plane-wave PAW code, using vdW-DF2, a nonlocal van der Waals functional, with spin. DFT starts from a learned potential's guess (PET-MAD or PET-OMat) where that lies near the starting structure, and from the starting structure too where the guess goes far. A few collinear magnetic orders are tried wherever a moment survives, and the relaxation keeps the starting symmetry unless such an order lowers it. All this is at 0 K, for perfectly ordered crystals, without zero-point energy, spin–orbit coupling or a Hubbard U. VASP gives the energies, forces and stresses, and our own optimiser moves the atoms and the cell, with the stress corrected for the finite cutoff."}, "structure": {"cell": {"a": 4.13}, "sites": [["Sc", "1a", 0, 0, 0], ["Pt", "3c", 0, 0.5, 0.5]], "relaxed_in": "vdW-DF2", "starting_structure": "a measured one from the Crystallography Open Database", "before_relaxation": {"space_group": "Pm-3m", "cell": {"a": 3.954}, "sites": [["Sc", "1a", 0, 0, 0], ["Pt", "3c", 0, 0.5, 0.5]]}}, "values": {"volume_Å3_per_atom": 17.61, "density_g_per_cm3": 14.86, "formation_energy_eV_per_atom": -1.061, "band_gap_eV": 0.0, "magnetic_order": "none"}, "measured": ["Measured at an unlisted temperature: a = 3.954 Å (Bronger, Journal of the Less-Common Metals 12, 63, 1967; COD 1523300). The relaxed volume is 14.0% larger."], "notes_on_the_results": {"notes": ["Relaxed ScPt₃: space group Pm-3m, 4 atoms in the primitive cell, 17.61 Å³ per atom, 14.86 g/cm³", "Neighbours: Sc has 12 Pt at 2.92 Å [cuboctahedron]. Pt has 4 Sc at 2.92 Å and 8 Pt at 2.92 Å [cuboctahedron].", "Formation energy: −1.061 eV per atom, from hcp Sc (space group P6_3/mmc) and fcc Pt (space group Fm-3m).", "Magnetism: no moments. No lower state came from starting with parallel spins.", "Band gap (vdW-DF2): none, so it is a metal. The density of states at the Fermi level, averaged over about 0.1 eV, is 0.87 per eV per atom."]}, "run_times": {"this_calculation": ["VASP, vdW-DF2 single point, 3 runs (4 atoms, light settings): from 23 s (500 k-points) to 33 s (500 k-points, spin-polarised) on 16 vCPUs (AMD EPYC), summing to 89 s.", "The learned potential PET-OMat, finite-difference Hessian to precondition DFT's relaxation, 2 runs (4 atoms): 9 to 10 s each on 4 vCPUs (AMD EPYC).", "VASP, vdW-DF2 relaxation, 2 runs (4 atoms, 3 steps): 44 s (250 k-points) and 1.7 min (1,458 k-points) on 16 vCPUs (Intel Xeon).", "VASP, vdW-DF2 single point with band energies (4 atoms, 686 k-points, bands at 78 k-points): 42 s on 16 vCPUs (Intel Xeon).", "Together these used 76 vCPU-minutes."]}}